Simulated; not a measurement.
{"formula": "RbBi3O4Cl2", "space_group": "Amm2", "property": "Bader charges", "method": {"name": "r²SCAN, with Bader's analysis of the density", "program": "our DFT code", "known_error": "In our tests on over 100 crystals, our DFT code's and VASP's mean charges of an element differed by 0.01 e in the median, and by about 0.3 e at most, in perchlorates, where our DFT code's match a calculation with all the electrons."}, "notes": ["Sites are numbered by element in the order of the structure's list, and are given only where an element's atoms differ by 0.05 e or more.", "A Bader charge is not an oxidation state: in a salt it's usually smaller, and in an alloy it also counts how the atoms share the space.", "Our own script averages the atoms' charges, and gives any maximum of the density on a bond between two like atoms of a non-metal or metalloid to those atoms.", "The values leave out spin–orbit coupling.", "The remaining notes are on the crystal's structure and ground state.", "With spin–orbit coupling a gap in r²SCAN is usually too narrow, so it needn't be nearer the real one than the gap without."], "values": {"mean_charges_e": {"Rb": 0.84, "Bi": 1.89, "O": -1.23, "Cl": -0.79}, "charges_of_unlike_sites_e": {"Bi1": 1.9, "Bi2": 1.85, "Bi3": 1.92}, "mean_basin_volumes_Å3": {"Rb": 23.5, "Bi": 21.4, "O": 14.1, "Cl": 31.4}}, "structure": {"cell": {"a": 5.587, "b": 5.567, "c": 13.299}, "sites": [["Rb", "2a", 0, 0, 0], ["Bi", "2a", 0, 0, 0.2743], ["Bi", "2b", 0.5, 0, 0.4384], ["Bi", "2b", 0.5, 0, 0.7716], ["O", "8f", 0.2618, 0.2386, 0.3546], ["Cl", "2a", 0, 0, 0.6397], ["Cl", "2b", 0.5, 0, 0.1258]], "relaxed_in": "r²SCAN", "starting_structure": "a calculated one, made by putting other elements into a structure from the Materials Project or the Crystallography Open Database and relaxing it with the learned potential PET-OMat"}, "ground_state": {"method": "r²SCAN", "program": "our DFT code", "energy_above_hull_meV_per_atom": 17, "magnetic_order": "none"}, "notes_on_the_results": {"notes": ["The remaining notes are on the crystal's structure and ground state.", "Without spin–orbit coupling, a wide gap in r²SCAN of an oxide of Bi is typically within about 10% of the measured edge of absorption."]}, "run_times": {"this_property": ["Our DFT code, r²SCAN single point with Bader charges (10 atoms, 200 k-points): 27 s on 4 vCPUs (AMD EPYC)."]}}